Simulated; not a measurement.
{"formula": "Si", "space_group": "P6/mmm", "property": "Bader charges", "method": {"name": "r²SCAN, with Bader's analysis of the density", "program": "our DFT code", "known_error": "In our tests on over 100 crystals, our DFT code's and VASP's mean charges of an element differed by 0.01 e in the median, and by about 0.3 e at most, in perchlorates, where our DFT code's match a calculation with all the electrons."}, "notes": ["A Bader charge is not an oxidation state: in a salt it's usually smaller, and in an alloy it also counts how the atoms share the space.", "Our own script averages the atoms' charges, and gives any maximum of the density on a bond between two like atoms of a non-metal or metalloid to those atoms.", "The remaining notes are on the crystal's structure and ground state.", "The gap in r²SCAN is typically 20 to 30% too narrow, by our tests."], "caution": "The crystal's structure or ground state is in some doubt; see the notes after the results.", "values": {"mean_charges_e": {"Si": 0.0}, "mean_basin_volumes_Å3": {"Si": 22.1}}, "structure": {"cell": {"a": 10.179, "c": 10.341}, "sites": [["Si", "4h", "1/3", "2/3", 0.3877], ["Si", "6j", 0.2421, 0, 0], ["Si", "6m", 0.1325, 0.265, 0.5], ["Si", "12n", 0.3805, 0, 0.1867], ["Si", "12o", 0.2094, 0.4188, 0.3121]], "relaxed_in": "r²SCAN", "starting_structure": "a calculated one from the Alexandria database"}, "ground_state": {"method": "r²SCAN", "program": "our DFT code", "energy_above_hull_meV_per_atom": 111, "magnetic_order": "none"}, "notes_on_the_results": {"notes": ["The basins leave out 5% of the cell, where the density is under 0.001 electrons per bohr³.", "The remaining notes are on the crystal's structure and ground state.", "Another structure of this formula, a measured one (COD 4104917) in space group Fd-3m, lies 111 meV per atom below the crystal."]}, "run_times": {"this_property": ["Our DFT code, r²SCAN single point with Bader charges (40 atoms, 4×4×4 k-mesh): 20 s on 16 vCPUs (AMD EPYC)."]}}